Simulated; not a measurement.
{"formula": "SrY2PdO6", "space_group": "P2_1/c", "property": "spin–orbit splittings at the band edges", "method": {"name": "r²SCAN with spin–orbit coupling", "program": "dft", "known_error": "In our tests on 11 semiconductors with no atom heavier than tellurium, r²SCAN's split-off energies were typically 5% under the measured ones (in Carrier and Wei, arXiv:cond-mat/0403409), while its gaps are usually too narrow, and its spin splittings have had only one test against measurement (Sakano et al., arXiv:1205.3005)."}, "notes": ["The bands, and so the gap, were made self-consistent with spin–orbit coupling, with no atom moved.", "The crystal has an inversion, which with time reversal keeps every level twofold, so no band's spins are split.", "Coordinates of k are in the reciprocal axes of the conventional cell.", "The remaining notes are on the crystal's structure and ground state.", "In our tests on compounds of Rh, Ir, Pd, Pt or Au with oxygen or a halogen, the gap in r²SCAN was typically 30 to 50% narrower than HSE06's, which may itself be too wide."], "caution": "The crystal's structure or ground state is in some doubt; see the notes after the results.", "values": {"r²SCAN_gap_without_the_coupling_eV": 2.07, "r²SCAN_gap_with_the_coupling_eV": 2.06, "valence_top_at": "zone-boundary point k = (0.5, 0, −1)", "conduction_bottom_at": "Γ", "valence_spin_splitting_meV": 0, "valence_spin_splitting_coefficient_α_eV_Å": 0, "conduction_spin_splitting_meV": 0, "conduction_spin_splitting_coefficient_α_eV_Å": 0}, "structure": {"cell": {"a": 5.519, "b": 6.004, "c": 9.983, "beta": 124.26}, "sites": [["Y", "4e", 0.2281, 0.0376, 0.7185], ["Sr", "2a", 0, 0, 0], ["Pd", "2d", 0.5, 0, 0.5], ["O", "4e", 0.1488, 0.1225, 0.2888], ["O", "4e", 0.2108, 0.657, 0.0236], ["O", "4e", 0.4576, 0.2397, 0.1198]], "relaxed_in": "r²SCAN", "starting_structure": "a guess, made by putting other elements into a known structure and scaling its cell"}, "ground_state": {"method": "r²SCAN", "program": "dft", "energy_above_hull_meV_per_atom": 120, "magnetic_order": "none"}, "notes_on_the_results": {"notes": ["Without the coupling, neither edge is a threefold level that lies clear of the other bands, so no split-off energy is given.", "The remaining notes are on the crystal's structure and ground state.", "The crystal's relaxation moved far from the starting structure."]}, "run_times": {"this_property": ["r²SCAN+SOC single point with band energies (20 atoms, 36 k-points, with a search for the band edges over many further k-points): 18 s on 16 vCPUs (AMD EPYC)."]}}